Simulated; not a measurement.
{"formula": "Al4SbAs3", "space_group": "P-43m", "property": "Seebeck coefficient against doping and temperature", "of": {"carriers": "electrons"}, "method": {"name": "Boltzmann equation at a constant relaxation time, on r²SCAN's bands with spin–orbit coupling and without rVV10", "program": "The DFT code and BoltzTraP2 26.3.1", "known_error": "In our tests on 18 doped crystals with gaps under 1 eV in r²SCAN, it missed 76 measured coefficients by 24 μV/K in the median, and nine in ten by under 100."}, "notes": ["BoltzTraP2 interpolated the bands from 95 k-points that symmetry leaves distinct, and misses further points near the edges by about 1 meV.", "Each mass is that of one parabolic band with as many electrons and the same conductivity or Seebeck coefficient.", "While one sign of carrier conducts, the coefficient depends on how the relaxation time changes with energy, and not on its length. The second set of values has scattering in proportion to the density of states, which in doped crystals missed measurements by more, nearly always falling short, and sometimes had the wrong sign.", "Doping only moves the Fermi level in the static crystal's bands, which is crude at 10²¹ per cm³. Phonon drag and polarons are left out, and whether the crystal can be so doped or so heated isn't calculated.", "The remaining notes are on the crystal's structure and ground state.", "Without spin–orbit coupling, a narrow gap in r²SCAN+rVV10 of a compound of Sb, Te, Hg or Tl can be too wide as well as too narrow.", "With spin–orbit coupling a gap in r²SCAN+rVV10 is usually too narrow, so it needn't be nearer the real one than the gap without."], "caution": "Some of these results are doubtful; see the notes after them.", "values": {"net_doping_per_cm3": [1e+18, 1e+19, 1e+20, 1e+21], "seebeck_coefficient_microvolt_per_K": {"300 K": [-297, -125, -36, null], "600 K": [-392, -204, -72, null], "900 K": [-446, -260, -108, null]}, "seebeck_coefficient_with_scattering_by_density_of_states_microvolt_per_K": {"300 K": [-242, -82, -12, null], "600 K": [-331, -148, -28, null], "900 K": [-384, -194, -47, null]}, "conductivity_over_relaxation_time_1e18_per_ohm_m_s": {"300 K": [0.12, 1.1, 8.5, null], "600 K": [0.11, 1.1, 8.3, null], "900 K": [0.1, 0.96, 7.9, null]}, "undoped_seebeck_coefficient_microvolt_per_K": {"600 K": -294, "900 K": -176}, "undoped_seebeck_coefficient_with_scattering_by_density_of_states_microvolt_per_K": {"600 K": -765, "900 K": -523}, "undoped_conductivity_over_relaxation_time_1e18_per_ohm_m_s": {"600 K": 0.00031, "900 K": 0.013}, "undoped_carriers_of_each_sign_per_cm3": {"600 K": 2000000000000000.0, "900 K": 9.1e+16}, "fermi_level_above_the_conduction_band_bottom_eV": {"300 K": [-0.02, 0.07, 0.29, null], "600 K": [-0.1, 0.03, 0.28, null], "900 K": [-0.21, -0.02, 0.26, null]}, "conductivity_mass_in_electron_masses": {"300 K": [0.23, 0.25, 0.33, null], "600 K": [0.26, 0.27, 0.34, null], "900 K": [0.29, 0.29, 0.36, null]}, "seebeck_mass_in_electron_masses": {"300 K": [0.21, 0.22, 0.26, null], "600 K": [0.23, 0.23, 0.27, null], "900 K": [0.24, 0.25, 0.28, null]}, "highest_power_factor_over_relaxation_time_1e10_W_per_m_K2_s": {"300 K": 1.8, "600 K": 5.0, "900 K": 10}, "doping_at_that_power_factor_per_cm3": {"300 K": 9e+18, "600 K": 3e+19, "900 K": 3e+20}, "seebeck_coefficient_at_that_power_factor_microvolt_per_K": {"300 K": -132, "600 K": -131, "900 K": -74}, "with_a_coefficient_of_at_least_100_microvolt_per_K": {"highest_power_factor_over_relaxation_time_1e10_W_per_m_K2_s": {"900 K": 9.2}, "doping_at_that_power_factor_per_cm3": {"900 K": 7e+19}, "seebeck_coefficient_at_that_power_factor_microvolt_per_K": {"900 K": -123}}, "gap_of_these_bands_eV": 0.96}, "structure": {"cell": {"a": 5.79}, "sites": [["Al", "4e", 0.2591, 0.2591, 0.2591], ["Sb", "1a", 0, 0, 0], ["As", "3c", 0, 0.5, 0.5]], "relaxed_in": "r²SCAN+rVV10", "starting_structure": "an ordered model of a disordered alloy, made by putting other elements into a structure from the Materials Project or the Crystallography Open Database and relaxing it with the learned potential PET-OMat"}, "ground_state": {"method": "r²SCAN+rVV10", "program": "dft", "energy_above_hull_meV_per_atom": 30, "magnetic_order": "none"}, "notes_on_the_results": {"notes": ["The bands have a gap of 0.96 eV, against a gap of 1.10 eV without spin–orbit coupling.", "Within 0.3 eV of their bottom, the conduction bands have minima at Γ (one valley).", "The undoped values hang on the gap, and the coefficient above all on the assumption that electrons and holes have the same relaxation time. At 600 and 900 K they hold only for a perfect crystal, since a real one's defects can outnumber so few carriers. At 300 K the gap is too wide for the sums to give them.", "A null Seebeck coefficient at one doping is where the Fermi level would lie over 0.5 eV beyond the gap, which wasn't calculated.", "The highest power factor is sought among the dopings of 10¹⁷ to 10²¹ per cm³ that give the coefficient the carriers' own sign, and leave the Fermi level within 0.5 eV of the gap. At 900 K it is still rising at one of those limits. At 900 K its coefficient is under 100 μV/K in size, so the carriers' own conduction of heat would leave a poor thermoelectric."]}, "run_times": {"this_property": ["r²SCAN single point, 2 runs (8 atoms): 7 s (54 k-points) and 8 s (256 k-points) on 4 vCPUs (AMD EPYC).", "r²SCAN single point with band energies, 2 runs (8 atoms, 54 k-points): 5 s (bands at 2 k-points) and 8 s (bands at 19 k-points) on 4 vCPUs (AMD EPYC).", "r²SCAN+SOC single point with band energies, 2 runs (8 atoms, 54 k-points): 11 s (bands at 2 k-points) and 17 s (bands at 19 k-points) on 4 vCPUs (AMD EPYC).", "r²SCAN+SOC single point with band energies, 2 runs (8 atoms, 54 k-points): 8 s (bands at 43 k-points) and 13 s (bands at 59 k-points) on 16 vCPUs (AMD EPYC).", "BoltzTraP2, band interpolation and Boltzmann transport (8 atoms, 16 bands, 95 irreducible k-points): 15 s on 4 vCPUs (AMD EPYC).", "BoltzTraP2, band interpolation and search for valleys (8 atoms, 16 bands, 95 irreducible k-points): 13 s on 4 vCPUs (AMD EPYC).", "Together these used 11 vCPU-minutes."]}}